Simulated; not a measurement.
{"property": "XPS core-level shifts at a defect", "host": "4H-SiC", "formula": "SiC", "space_group": "P6_3mc", "defect": "an interstitial F next to an interstitial F", "symbol": "F_i–F_i(0)", "charge": 0, "series": ["Core-level shifts of F in 4H-SiC", "Core-level shifts of the host's atoms around an interstitial guest next to an interstitial F in 4H-SiC"], "method": "Every value is calculated by DFT, and not measured, in the plane-wave PAW program VASP 6.6.1. The cell has 160 sites, on a lattice from r²SCAN in our DFT code, with one mean-value k-point, a cutoff of 410 eV and the PAW files C, F and Si_GW. The start is the lowest state of this charge in an earlier search of many sites, shapes and spins, in r²SCAN and HSE06. Its relaxation is in the meta-GGA r²SCAN, as a closed shell. That state's bonds, charges and core levels are used to choose at most three atoms, within 5.5 Å of the defect. On that structure, r²SCAN, the screened hybrid HSE06 and the GGA PBEsol give each one's binding energy as the difference of two total energies (ΔSCF), without and with a whole core hole. Its electron leaves the cell, the valence electrons relax, and the atoms and the other core electrons are held. The hole has no spin, and there is no spin–orbit coupling. Such an energy holds a constant of the PAW file, so only its shift is given, from a reference in the same supercell. Our own code aligns each cell with the perfect one by its far atoms' core levels, and takes out the potential of a charged defect's images, as Kumagai and Oba's point charges (Phys. Rev. B 89, 195205) in the crystal's calculated static permittivity. Bader charges are from critic2, with the smooth valence density summed in the whole density's basins, so they can differ from all-electron ones. The warm-ups start from neutral atoms' density, which in a charged cell draws a harmless warning from VASP's mixer (BRMIX).", "definitions": "A positive shift is to a higher binding energy. It's that between two peaks of one sample, with one Fermi level, in the limit of few defects. A defect that moves the Fermi level also moves all the peaks together, which isn't counted. A charged defect's own potential is counted, with no screening by free carriers or by a nearby defect of the other sign. The initial-state part is from the Kohn–Sham core level in the ground state, and the screening part is the rest, which is negative where the electrons screen the hole better than at the reference. The final state is the one that an SCF with a closed shell reached, and there are no satellites, widths or intensities. Few atoms lie beside a dilute defect, so a shift doesn't show that its peak could be seen. A small v is a vacancy.", "lab_check": "This method missed its lab check, whose mark was a mean miss of 25%. On 36 shifts of a host's atom with one or two known bonds changed, r²SCAN's mean miss was 0.63 eV, or 56% of the measured shifts' mean size (59% in HSE06 and 52% in PBEsol). Of the 34 that were measured at 0.3 eV or more, it gave 33 the right sign and 1 almost no shift, but it gave the smaller shift of Si–H in silicon the wrong sign. All are lines of O, C, Si, Ge or As, so no metal's line was checked, and none was measured at a lone defect in a bulk crystal. They are of the same bond at a surface, at an interface or in a film, where its strain, screening and charge differ. Our shift was too large in 13 of the 14 where our defect was charged (mostly O–H), and too small in 15 of the 22 where it was neutral. On 6 shifts between two forms of a guest, mostly in heavily doped or implanted samples, r²SCAN's mean miss was 2.55 eV (89%), with every sign right. Most of that miss is from two shifts in SiO₂ between forms of opposite charge, which it made about 2.5 times too large.", "known_error": "In our tests in r²SCAN, a cell about twice as large moved 35 shifts at 16 charged defects by a mean 0.02 eV (1.5% of their mean size) and at most 0.08, and 12 shifts at 6 neutral ones by a mean 0.04 eV (6%) and at most 0.15, at a deep defect in silicon. A cutoff of 600 eV with harder PAW files for the light elements moved 20 shifts by a mean 0.01 eV (0.7%). Like atoms' core levels in the perfect cells differ by up to 0.04 eV, and mostly by under 0.01, so a shift of under 0.1 eV means little. Searching 61 defects again, with three times the random moves, found a lower state at 7 of their 183 stable charges (4%).", "notes": ["In our tests on a few gas molecules, the frozen core of this PAW file for Si made Si 2p shifts about 10% larger than all-electron ΔSCF's in PySCF with bonds to F or Cl, and about 20% with bonds to O."], "lines": [{"line": "F 1s", "atom": "F1", "which": "the defect's own F", "neighbours_in_r²SCAN": "3 Si at 1.84 to 2.06 Å, 1 F at 2.13 Å and 5 C at 2.31 to 2.34 Å", "Bader_charge_in_r²SCAN_e": -0.94, "against": "the line of F_C(+1) in the same crystal", "shift_eV": {"r²SCAN": -2.08, "HSE06": -2.11, "PBEsol": -1.93}, "agreement_between_methods": "The three methods agree on the sign. They span 0.18 eV, or 9% of their mean size.", "parts_in_r²SCAN_eV": {"initial_state": -2.25, "screening": 0.17}, "alignment_and_images_included_in_r²SCAN_eV": -0.24, "reference_sites_in_r²SCAN": [{"neighbours": "2 Si at 1.79 to 1.80 Å", "Bader_charge_e": -0.99}]}, {"line": "F 1s", "atom": "F2", "which": "the defect's own F", "neighbours_in_r²SCAN": "1 C at 1.57 Å and 1 Si at 1.67 Å", "Bader_charge_in_r²SCAN_e": -0.79, "against": "the line of F_C(+1) in the same crystal", "shift_eV": {"r²SCAN": -0.14, "HSE06": -0.09, "PBEsol": -0.03}, "agreement_between_methods": "The three methods don't settle the sign, as at least one is within 0.1 eV of zero. They span 0.11 eV.", "parts_in_r²SCAN_eV": {"initial_state": 0.03, "screening": -0.17}, "alignment_and_images_included_in_r²SCAN_eV": -0.24, "reference_sites_in_r²SCAN": [{"neighbours": "2 Si at 1.79 to 1.80 Å", "Bader_charge_e": -0.99}]}, {"line": "Si 2p", "atom": "Si4", "which": "the Si whose bonds the defect changes most, or one of several such, which is on or near a site of its own, 1.7 Å from the nearest part of the defect", "neighbours_in_r²SCAN": "2 F at 1.67 to 1.86 Å and 3 C at 1.86 to 1.91 Å", "Bader_charge_in_r²SCAN_e": 2.85, "against": "the line of Si on the same kind of site in the perfect crystal", "shift_eV": {"r²SCAN": 1.17, "HSE06": 1.17, "PBEsol": 1.07}, "shift_from_the_mean_line_of_all_its_sites_eV": {"r²SCAN": 1.18, "HSE06": 1.19, "PBEsol": 1.09}, "agreement_between_methods": "The three methods agree on the sign. They span 0.10 eV, or 9% of their mean size.", "parts_in_r²SCAN_eV": {"initial_state": 1.02, "screening": 0.15}, "alignment_and_images_included_in_r²SCAN_eV": 0.1, "reference_sites_in_r²SCAN": [{"share": 0.5, "neighbours": "4 C at 1.88 to 1.89 Å", "Bader_charge_e": 2.74, "shift_from_the_mean_eV": -0.02}, {"is_this_atom's": true, "share": 0.5, "neighbours": "4 C at 1.89 to 1.90 Å", "Bader_charge_e": 2.73, "shift_from_the_mean_eV": 0.02}]}], "structure_in_r²SCAN": {"shape": "One F lies between the sites, with 3 Si at 1.84 to 2.06 Å, 1 F at 2.13 Å and 5 C at 2.31 to 2.34 Å. One F lies between the sites, with 1 C at 1.57 Å and 1 Si at 1.67 Å. Those two atoms are 2.13 Å apart. Of the host's other atoms, these have drawn apart: C–Si from 1.89 to 2.99 Å.", "largest_force_eV_per_Å": 0.03, "triplet_above_the_closed_shell_at_this_structure_and_k_point_eV": 2.96, "nearest_and_most_shifted_atoms": {"columns": "atom, x, y and z (Å from the defect's middle), Bader charge (e), and initial-state shift (eV; C 1s, F 1s and Si 2p) from its own site in the perfect crystal, or for one of the defect's own atoms from its reference", "rows": ["F1 -0.434 0.804 0.546 -0.94 -2.25", "F2 0.435 -0.804 -0.546 -0.79 +0.03", "C3 1.459 0.368 -0.765 -1.56 +1.59", "Si4 -1.009 -0.950 0.284 +2.85 +1.02", "Si5 0.933 1.955 0.117 +2.81 +0.22", "Si6 -2.143 1.872 0.102 +2.74 +0.19", "C7 -0.744 -2.679 -0.488 -2.68 -0.22", "C8 -0.682 -0.877 2.109 -2.70 -0.05", "C9 -2.323 0.059 -0.556 -2.71 -0.23", "Si10 2.682 -0.753 0.085 +2.75 +0.04", "C11 -0.617 2.854 -0.561 -2.69 -0.31", "C12 0.983 1.927 2.031 -2.68 -0.13", "Si13 1.059 0.188 -2.580 +2.76 +0.07", "C14 -2.161 1.886 2.011 -2.70 -0.04", "Si15 0.917 0.111 2.611 +2.70 +0.26", "C16 2.466 -2.530 -0.520 -2.70 +0.17", "C17 -0.587 1.000 -3.011 -2.71 +0.23", "C18 2.472 -0.763 1.967 -2.71 +0.25"]}, "references": {"F_C(+1)": "One F lies 0.86 Å from a 4-fold site of C, with 2 Si at 1.79 to 1.80 Å. The site of C that holds F is of kind 2 of 2, which has 4 Si at 1.89 Å in the perfect crystal."}, "primitive_cell_Å": ["3.0779 0.0000 0.0000", "-1.5390 2.6655 0.0000", "0.0000 0.0000 10.0772"], "supercell_matrix": [[0, 4, 0], [2, -1, -1], [-5, -2, 0]], "nearest_image_Å": 12.3}, "run_times": ["r²SCAN relaxation in VASP, with core levels and a triplet's single point, 2 runs (160 to 162 atoms): 423 to 634 s each on 16 vCPUs (AMD EPYC).", "r²SCAN relaxation of the perfect cell in VASP, with core levels and Bader charges (160 atoms): 369 s on 16 vCPUs (AMD EPYC).", "r²SCAN single point in VASP, and its Bader charges in critic2, 3 runs (160 to 162 atoms): 179 to 303 s each on 16 vCPUs (AMD EPYC).", "r²SCAN single points without a core hole and with each, in VASP, from a semilocal warm-up, 4 runs (160 to 162 atoms): 379 to 752 s each on 16 vCPUs (AMD EPYC).", "HSE06 single point without a core hole, in VASP, from a semilocal warm-up, 3 runs (160 to 162 atoms): 336 to 651 s each on 16 vCPUs (AMD EPYC, Intel Xeon).", "HSE06 single point with a core hole, in VASP, from a semilocal warm-up, 8 runs (160 to 162 atoms): 397 to 769 s each on 16 vCPUs (AMD EPYC, Intel Xeon).", "PBEsol single points without a core hole and with each, in VASP, from a semilocal warm-up, 4 runs (160 to 162 atoms): 191 to 271 s each on 16 vCPUs (AMD EPYC).", "PBEsol single point without a core hole, in VASP, from a semilocal warm-up (160 atoms): 72 s on 16 vCPUs (AMD EPYC)."]}